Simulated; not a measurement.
{"material": "amorphous In₅₄Sn₃₁Si₁₅ oxide", "family": "amorphous oxide semiconductors", "design": {"base": "In", "second": "Si", "second_percent": 15, "third": "Sn", "third_percent": 31, "fourth": null, "fourth_percent": 0}, "nominal_atomic_percent": {"In": 19.78, "O": 63.37, "Si": 5.49, "Sn": 11.36}, "method": "The learned potential PET-MAD-S 1.6 cooled 6 melts of about 101 atoms (starting temperature 3400 to 4200 K) at 75 to 93 K/ps, with its pressure corrected to DFT's, to 45% of their starting temperature, and then to 300 K in a few ps. r²SCAN+rVV10 then relaxed each glass's atoms and volume at 0 K. Springs kept the hot anions from pairing. So fast a quench leaves more disorder than a real glass has, and the composition may really crystallise or unmix. VASP then calculated the cells in r²SCAN+rVV10 at one k-point, without spin. A cell counts as relaxed if no force is over 0.15 eV/Å. A learned potential proposes how the ions follow a strain or a field, and directions in which it slides are pinned. That can leave one cell's modulus a fifth too high. The moduli are Voigt's averages, an upper bound. Neighbours are counted within 1.32 times the cation's usual distance to its three nearest anions, and their means are over the cations. The mean bond length averages each kind of bond's median. The formation energy is from the elements' crystals and molecules, whose runs had their own cutoff and k-meshes, with no correction. The electrons' responses are plain r²SCAN's. ε∞ is from our DFT code, by perturbation theory on a 3×3×3 mesh, with the cells as VASP had relaxed them. The ions' part of κ is VASP's, with Born charges from a finite field at one k-point. The spectrum is VASP's, of independent electrons on a 3×3×3 mesh, with the empty bands raised by HSE06's shift. Tauc's line is fitted where α is 30,000 to 200,000 per cm, and no gap is given where it ends well below the cells' lowest transitions. The index is at 633 nm, from our DFT code's ε∞, with that spectrum's dispersion.", "check_against_measurements": {"summary": "Against measurements on dense films and bulk glasses of oxides and oxynitrides, this method's mean error, and its root-mean-square error in a change, were: density 1% low and 5% (45 cases); Young's modulus 18% low and 21% (29 cases); index 1% high and 3% (34 cases); dielectric constant κ 3% low and 37% (76 cases); Tauc gap 13% low and 23% (31 cases, and 1 with no value). Over amorphous materials of all sorts, they were 1% high and 2% for 50 bond lengths, and 1% high and 13% for 53 coordination numbers. No formation energy or thermal conductivity was compared. Those cases had ε∞ from VASP's finite field at one k-point, so the index and κ with our DFT code's ε∞ haven't been compared with measurements.", "properties": {"density": {"bar": "met", "least_change_taken_as_resolved": "12%"}, "Young's modulus": {"bar": "missed, with an error in a change of 21% (23% among films), against a bar of 11% and 64% for predicting no change", "least_change_taken_as_resolved": "26%"}, "refractive index": {"bar": "missed, with an error in a change of 4.1% among films, against a bar of 3.5% and 19% for predicting no change", "least_change_taken_as_resolved": "7%"}, "dielectric constant κ": {"bar": "missed, with an error in a change of 37% (45% among films), against a bar of 15% and 90% for predicting no change", "least_change_taken_as_resolved": "57%"}, "mean bond length": {"bar": "missed, with an error in a change of 2.7% among films, against a bar of 2% and 22% for predicting no change", "least_change_taken_as_resolved": "4%"}, "mean coordination number": {"bar": "missed, with an error in a change of 13% (15% among films), against a bar of 10% and 69% for predicting no change", "least_change_taken_as_resolved": "17%"}}}, "density_g_per_cm3": {"mean": 6.154, "standard_error": 0.039, "cells": 6}, "youngs_modulus_gpa": {"mean": 103.75, "standard_error": 1.923, "cells": 6}, "refractive_index": {"mean": 2.048, "standard_error": 0.007, "cells": 4}, "static_dielectric_constant": {"mean": 13.712, "standard_error": 0.38, "cells": 4}, "mean_coordination": {"mean": 5.491, "standard_error": 0.046, "cells": 6}, "mean_bond_length_angstrom": {"mean": 2.068, "standard_error": 0.006, "cells": 6}, "formation_energy_ev_per_atom": {"mean": -1.955, "standard_error": 0.008, "cells": 6}, "reuss_lower_bound_on_youngs_modulus_gpa": 83.97, "neighbours": {"In": {"O": {"number": 5.733, "median_distance_angstrom": 2.157}}, "O": {"In": {"number": 1.792, "median_distance_angstrom": 2.157}, "Si": {"number": 0.344, "median_distance_angstrom": 1.635}, "Sn": {"number": 1.039, "median_distance_angstrom": 2.059}}, "Si": {"O": {"number": 4.0, "median_distance_angstrom": 1.635}}, "Sn": {"O": {"number": 5.783, "median_distance_angstrom": 2.059}}}, "notes_on_the_results": {"remarks": ["HSE06's highest filled and lowest empty levels at Γ, which may be a defect's, lie 2.58, 2.59, 2.50, 2.43 eV apart in the cells. It puts the six levels on each side of the gap 1.12 eV further apart, on average, than r²SCAN does.", "No Tauc gap is given, since the fitted line ends below the cells' lowest transitions.", "The cells' own indices are 2.063, 2.040, 2.031, 2.058, and those cells' mean density is 6.126 g/cm³."]}, "run_times": ["r²SCAN response to a field in our DFT code, 4 runs (101 atoms): 29 to 34 s each on one H100."]}